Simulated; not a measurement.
{"formula": "Ba2RhO3F", "space_group": "P4/nmm", "property": "elastic stiffness", "method": {"name": "r²SCAN, from the stresses under strains of about 2% with the atoms relaxed, at 0 K", "program": "dft", "known_error": "In our tests of r²SCAN on semiconductors and insulators without moments, the bulk modulus was typically 6% from the measured one (167 crystals), and the shear modulus 4%, mostly too high (57). The strained cells have tetrahedra with Blöchl's correction."}, "notes": ["The constants are the independent ones, in Voigt's notation, with x along a and y in the plane of a and b.", "The first three moduli are a polycrystal's, as Hill's means of Reuss's and Voigt's bounds, and they give the sound speeds and the Debye temperature. The hydrostatic bulk modulus is a single crystal's, in the limit of zero pressure. The minimum conductivity is Cahill's estimate of what vibrations alone would carry in the same solid fully disordered, at high temperature, and isn't the crystal's.", "An elastically stable crystal can still have unstable vibrations."], "caution": "The crystal's structure or ground state is in some doubt; see the notes after the results.", "values": {"bulk_modulus_GPa": 97.2, "shear_modulus_GPa": 42.9, "young_modulus_GPa": 112, "poisson_ratio": 0.31, "elastically_stable": true, "elastic_constants_GPa": {"C11": 216, "C12": 49.2, "C13": 63.0, "C33": 120, "C44": 28.8, "C66": 49.3}, "density_g_per_cm3": 6.57, "hydrostatic_bulk_modulus_GPa": 94.2, "bulk_modulus_bounds_GPa": [94.2, 100], "shear_modulus_bounds_GPa": [39.4, 46.5], "universal_anisotropy_index": 0.97, "bulk_over_shear_modulus": 2.26, "young_moduli_along_x_y_z_GPa": [181, 181, 89.7], "linear_compressibilities_along_x_y_z_per_TPa": [2.38, 2.38, 5.85], "longitudinal_sound_speed_km_per_s": 4.85, "transverse_sound_speed_km_per_s": 2.56, "mean_sound_speed_km_per_s": 2.86, "debye_temperature_K": 337, "minimum_lattice_thermal_conductivity_W_per_m_K": 0.87}, "structure": {"origin_choice": 2, "cell": {"a": 4.052, "c": 13.689}, "sites": [["Ba", "2c", 0.25, 0.25, 0.1063], ["Ba", "2c", 0.25, 0.25, 0.3777], ["Rh", "2c", 0.25, 0.25, 0.7696], ["O", "2c", 0.25, 0.25, 0.9141], ["O", "4f", 0.75, 0.25, 0.2531], ["F", "2c", 0.25, 0.25, 0.58]], "relaxed_in": "r²SCAN", "starting_structure": "a calculated one from the Open Quantum Materials Database"}, "ground_state": {"method": "r²SCAN", "program": "dft", "energy_above_hull_meV_per_atom": 58, "magnetic_order": "none"}, "notes_on_the_results": {"notes": ["The remaining notes are on the crystal's structure and ground state.", "In r²SCAN, a gap as narrow as this crystal's is often half the real one, or less."]}, "run_times": {"this_property": ["r²SCAN relaxation in a fixed cell for the elastic constants, 4 runs (14 atoms, 1,445 k-points): from 29 s to 63 s (both of those: 6 steps) on 16 vCPUs (AMD EPYC), summing to 3.2 min."]}}